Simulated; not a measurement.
{"formula": "YAuTe2", "space_group": "Cm", "property": "spin–orbit splittings at the band edges", "method": {"name": "r²SCAN with spin–orbit coupling", "program": "dft", "known_error": "In our tests on 11 semiconductors with no atom heavier than tellurium, r²SCAN's split-off energies were typically 5% under the measured ones (in Carrier and Wei, arXiv:cond-mat/0403409), while its gaps are usually too narrow, and its spin splittings have had only one test against measurement (Sakano et al., arXiv:1205.3005)."}, "notes": ["The bands, and so the gap, were made self-consistent with spin–orbit coupling, with no atom moved.", "Coordinates of k are in the reciprocal axes of the conventional cell.", "The remaining notes are on the crystal's structure and ground state.", "The ground state's two gaps alone don't show whether spin–orbit coupling has inverted the bands.", "Without spin–orbit coupling, a narrow gap in r²SCAN+rVV10 of a compound of Sb, Te, Hg or Tl can be too wide as well as too narrow.", "With spin–orbit coupling a gap in r²SCAN+rVV10 is usually too narrow, unless the bands are inverted, so it needn't be nearer the real one than the gap without."], "caution": "Some of these results are doubtful; see the notes after them.", "structure": {"cell": {"a": 15.996, "b": 4.268, "c": 7.749, "beta": 115.49}, "sites": [["Y", "2a", 0, 0, 0], ["Y", "2a", 0.2608, 0, 0.3133], ["Au", "2a", 0.3444, 0, 0.7452], ["Au", "2a", 0.6097, 0, 0.3133], ["Te", "2a", 0.1514, 0, 0.5552], ["Te", "2a", 0.4039, 0, 0.1285], ["Te", "2a", 0.6488, 0, -0.0013], ["Te", "2a", 0.9035, 0, 0.5716]], "relaxed_in": "r²SCAN+rVV10", "starting_structure": "a calculated one from the Alexandria database"}, "values": {"r²SCAN_gap_without_the_coupling_eV": 0.33, "r²SCAN_gap_with_the_coupling_eV": 0.22, "valence_top_at": "near k = (0, 0.01, 0)", "conduction_bottom_at": "near k = (0.99, 0, 0)", "valence_spin_splitting_meV": 26, "valence_spin_splitting_coefficient_α_eV_Å": 0.84, "conduction_spin_splitting_meV": 0, "conduction_spin_splitting_coefficient_α_eV_Å": 0.08}, "ground_state": {"method": "r²SCAN+rVV10", "program": "dft", "energy_above_hull_meV_per_atom": 43, "magnetic_order": "none"}, "notes_on_the_results": {"notes": ["In so narrow a gap the coupling may have inverted the bands, which this calculation doesn't check.", "r²SCAN's gap with the coupling, 0.22 eV, is well under HSE06's with spin–orbit coupling, 0.46, which can make the spin splittings many times too large.", "Without the coupling, the valence edge at Γ has three levels within 549 meV. With it, the second pair of levels there lies 325 meV lower than the first, and the third 838 meV lower. The closest fit to one threefold level has a split-off energy of 548 meV. That doesn't count as a value, since levels so far apart may be unrelated, and fit by chance.", "Without the coupling, the conduction edge isn't a threefold level that lies clear of the other bands, so it gets no split-off energy.", "Spins at the valence edge: the band's two branches lie 26 meV apart. The edge lies 0.016 Å⁻¹ from Γ, where time reversal makes them meet, and 6.0 meV higher than the band there. Near Γ they part by 2αk, with a linear coefficient α of 0.84 eV Å along [0 1 0] and next to nothing across it. The spins keep mostly to one axis, roughly along [1 0 3]. Their component along it makes up 100% of their squared length, with each direction of k weighted by its splitting squared. Rashba's pattern makes up 45% of the spins' squared length, with the same weights.", "Spins at the conduction edge: the band's two branches lie within 1 meV of each other. Near the zone-boundary point k = (1, 0, 0) they part by 2αk, with a linear coefficient α of 0.08 eV Å along [0 1 0], under 0.05 roughly along [1 0 3], and next to nothing at right angles to both. The spins mix Rashba's pattern with Dresselhaus's. Their component along any one axis makes up at most 87% of their squared length, with each direction of k weighted by its splitting squared. Rashba's pattern makes up 71% of the spins' squared length, with the same weights."]}, "run_times": {"this_property": ["r²SCAN single point, 2 runs (8 atoms): 11 s (48 k-points) and 26 s (200 k-points) on 4 vCPUs (AMD EPYC).", "r²SCAN single point with band energies (8 atoms, 108 k-points, bands at 178 k-points): 17 s on 16 vCPUs (AMD EPYC).", "r²SCAN single point with band energies (8 atoms, 108 k-points, bands at 21 k-points): 21 s on 4 vCPUs (AMD EPYC).", "r²SCAN+SOC single point with band energies (8 atoms, 64 k-points, with a search for the band edges over many further k-points): 39 s on 16 vCPUs (AMD EPYC).", "Together these used 19 vCPU-minutes."]}}